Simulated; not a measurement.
{"formula": "Ti2CrAu", "space_group": "P4/mmm", "property": "magnetocrystalline anisotropy and orbital moments", "method": {"name": "r²SCAN with spin–orbit coupling, in the projected form, by second variation, summed by tetrahedra", "program": "dft", "known_error": "On 20 ferromagnetic metals in our tests, given their measured structures and orders, it had the measured easy direction for 16 and the anisotropy constant within a factor of two for 10, but another order can reverse its sign. r²SCAN has no unique form for spins that can tilt. On 60 random magnets with small cells, in the DFT code but with smearing, older PAW data and coarser k-meshes, the spin–orbit part in its multicollinear form, which we trust less, differed from the projected form's by a median of 21%, and had the other sign for 6. In the projected form, second variation came within 10% of self-consistent runs for 56 of the 58 of those that had both."}, "notes": ["With so heavy an element, second variation can be a third off a self-consistent result.", "The anisotropy is for 0 K, and includes the dipolar energy. We haven't tested the orbital moments against measurements.", "The remaining notes are on the crystal's structure and ground state.", "r²SCAN puts the magnetic metals Cr, Fe and Co too low in energy beside many of their compounds, so one that has been made can seem unstable, most of all where that element is among its competing phases.", "r²SCAN can give a metal moments that are too large, or that the real one lacks, and can choose the wrong order."], "structure": {"cell": {"a": 3.128, "c": 6.293}, "sites": [["Ti", "2g", 0, 0, 0.2238], ["Cr", "1c", 0.5, 0.5, 0], ["Au", "1d", 0.5, 0.5, 0.5]], "relaxed_in": "r²SCAN", "starting_structure": "a calculated one from the Alexandria database"}, "values": {"anisotropy_constant_MJ_per_m3": 2.56, "anisotropy_energy_meV_per_magnetic_atom": 0.99, "easy_axis": "c", "direction_is_clear_of_the_k_point_error": true, "orbital_moments_μB": {"spins along c": {"Ti": 0.007, "Cr": -0.009, "Au": 0.002}, "spins along [110]": {"Ti": 0.0, "Cr": -0.003, "Au": -0.002}}}, "ground_state": {"method": "r²SCAN", "program": "dft", "energy_above_hull_meV_per_atom": 91, "magnetic_order": "ferrimagnetic"}, "notes_on_the_results": {"notes": ["Spin–orbit coupling is added to the collinear state by second variation. In r²SCAN the spin moments within atomic spheres are Ti −0.43, Cr 1.22 μB. The magnetic atoms are taken to be those of Cr.", "The easy axis is c. Spins at right angles to it, along [110], cost 0.99 meV per magnetic atom more, so K = 2.56 MJ/m³, to within about 0.28 from the k-points and how they are summed.", "In meV per magnetic atom, the energy along [110] less that along c is made of +0.78 from spin–orbit coupling in second variation with smearing, +0.21 from removing the smearing and −0.01 from the dipolar fields between the atoms (without a sample's shape). Half the change in each element's spin–orbit energy is Ti −0.03, Cr −0.02, Au +0.60. That splits what two elements cause together equally between them, and would add up to the first part if second order were exact.", "Orbital moments are means over a site's atoms, projected on orthogonalised (Löwdin) atomic orbitals, in second variation, and positive where parallel to the atom's spin.", "The dipolar part is summed over the spin density of the run without spin–orbit coupling. It leaves out each atom's field on itself, taking an atom to be all the points that lie nearest to it.", "In its projected form, r²SCAN sees the spin density only along the direction that is being tested, so a tilt of the spins away from that direction has no exchange field.", "The finest k-mesh has 15,552 points. The directions' energies are summed on it by tetrahedra, which have no smearing but converge more slowly with the k-mesh. The density, the spin and orbital moments and the elements' shares have a Gaussian smearing of 0.1 eV. The PAW data and the cutoff, of 528 eV, are the defaults of the DFT code."]}, "run_times": {"this_property": ["r²SCAN single point (4 atoms, 576 k-points, spin-polarised): 12 s on 4 vCPUs (Intel Xeon).", "NumPy and SciPy, dipolar sum over the spin density: 2 s on 4 vCPUs (Intel Xeon).", "r²SCAN single point with force-theorem magnetic anisotropy, continued from the converged state, 2 runs (4 atoms, 576 k-points, spin-polarised): 75 s (4,608-point k-mesh for the non-self-consistent bands) and 2.1 min (15,552-point k-mesh for the non-self-consistent bands) on 4 vCPUs (Intel Xeon).", "Together these used 15 vCPU-minutes."]}}